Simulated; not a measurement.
{"formula": "Co5Zn2SiB2", "space_group": "P4/mbm", "property": "plasma frequency and Fermi velocity", "method": {"name": "r²SCAN", "program": "The DFT code and BoltzTraP2 26.3.1", "known_error": "In our tests on 28 metals, its plasma frequencies missed the measured ones by 13% in the median and were mostly too high, most of all in the magnets Fe and FeSn, at 1.7 and 2.6 times the measured."}, "notes": ["BoltzTraP2 interpolated the bands from 714 irreducible k-points. The sums over the Fermi surface are at 300 K, without spin–orbit coupling. The plasma frequency is Drude's, unscreened. All electrons are taken to have one mean free path λ, which isn't calculated. Correlations that make electrons heavier are left out.", "The remaining notes are on the crystal's structure and ground state.", "r²SCAN puts the magnetic metals Cr, Fe and Co too low in energy beside many of their compounds, so one that has been made can seem unstable, most of all where that element is among its competing phases."], "structure": {"cell": {"a": 8.584, "c": 2.656}, "sites": [["Co", "2c", 0, 0.5, 0.5], ["Co", "8j", 0.0706, 0.2111, 0.5], ["Zn", "4g", 0.1755, 0.6755, 0], ["Si", "2a", 0, 0, 0], ["B", "4g", 0.3755, 0.8755, 0]], "relaxed_in": "r²SCAN", "starting_structure": "a calculated one from the Alexandria database"}, "values": {"plasma_frequency_eV": 2.73, "rms_fermi_velocity_1e5_m_per_s": 3.49, "resistivity_times_mean_free_path_1e-16_ohm_m2": 25.3, "lowest_plasma_frequency_eV": 2.27, "highest_plasma_frequency_eV": 3.47, "resistivity_times_mean_free_path_along_best_axis_1e-16_ohm_m2": 15.9, "resistivity_times_mean_free_path_along_worst_axis_1e-16_ohm_m2": 35.9}, "ground_state": {"method": "r²SCAN", "program": "dft", "energy_above_hull_meV_per_atom": 31, "magnetic_order": "none"}, "notes_on_the_results": {"notes": ["The plasma frequency is 2.27 eV in the ab plane and 3.47 along c, with a root mean square of 2.73. On their own k-mesh, these sums have 0.23 states per eV and atom at the Fermi level.", "The resistivity times λ is 35.9 × 10⁻¹⁶ Ω m² in the ab plane and 15.9 along c, with a harmonic mean of 25.3."]}, "run_times": {"this_property": ["r²SCAN single point with band energies, 7 runs (20 atoms, 256 k-points): from 9 s (bands at 54 k-points) to 44 s (bands at 714 k-points) on 16 vCPUs, summing to 3.3 min.", "BoltzTraP2, band interpolation and Boltzmann transport, 4 runs (20 atoms, 11 bands): from 4 s (54 irreducible k-points) to 6 s (714 irreducible k-points) on 4 vCPUs (Intel Xeon), summing to 18 s.", "Together these used 55 vCPU-minutes."]}}